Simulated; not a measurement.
{"formula": "LiNi2P2", "space_group": "I4/mmm", "property": "relaxed structure and formation energy", "method": {"name": "r²SCAN", "program": "dft", "known_error": "On compounds other than oxides and halides in our tests, it missed measured formation enthalpies by 0.06 eV per atom and volumes by 1.6% on average. Its competing phases and elements may have used any of our builds. Put on one zero, their energies agreed within 0.13 meV per atom in nine of ten, but about one magnetic run in fifty ended in another state."}, "notes": ["A learned potential took the relaxation's first steps, and DFT finished it. No distortion of lower symmetry was looked for, except any that an order of spins or orbitals brings, so the crystal may be unstable against one.", "The hull is built from a list of measured and predicted phases of these elements, in the same method. Most of those were relaxed by a learned potential and then loosely by DFT, which in a few left the potential's cell as it was.", "In our tests the cohesive energies of 22 transition metals missed by 0.4 eV per atom on average, and a compound carries its elements' errors in proportion.", "The states at the Fermi level are averaged over about 0.1 eV.", "The formation energy is relative to bcc Li, ferromagnetic fcc Ni and black P (measured enthalpies usually start from red P or else from white P, which lies higher).", "Our list of phases has no other structure of this formula, so none was compared."], "values": {"formation_energy_eV_per_atom": -0.649, "energy_above_hull_meV_per_atom": 0, "cohesive_energy_eV_per_atom": 4.18, "band_gap_eV": 0.0, "states_at_fermi_level_per_eV_per_atom": 0.48, "unenhanced_sommerfeld_coefficient_mJ_per_K2_per_mol_of_atoms": 1.13, "density_g_per_cm3": 4.85, "volume_Å3_per_atom": 12.74, "magnetic_order": "none", "dimensions_of_bonding": 3, "is_polar": false, "nearest_neighbours_Å": {"P–P": 2.16, "Ni–P": 2.22, "Li–P": 2.85}, "neighbours": {"Li": "8 P at 2.85 Å", "Ni": "4 P at 2.22 Å and 4 Ni at 2.64 Å [NiP₄ tetrahedron, angles 107 to 114°]", "P": "1 P at 2.16 Å, 4 Ni at 2.22 Å and 4 Li at 2.85 Å"}, "shortest_distances_of_other_pairs_Å": {"Li–Ni": 2.95, "Li–Li": 3.73}, "lowest_mixture_of_other_formulas": [{"formula": "Li5Ni9P7", "space_group": "P-6", "share_of_atoms": 0.646, "formation_energy_eV_per_atom": -0.684, "structure_is_from": "the Materials Project"}, {"formula": "NiP2", "space_group": "Pnnm", "share_of_atoms": 0.185, "formation_energy_eV_per_atom": -0.436, "structure_is_by_analogy": true}, {"formula": "Li3Ni4P4", "space_group": "Immm", "share_of_atoms": 0.169, "formation_energy_eV_per_atom": -0.686, "structure_is_from": "Alexandria"}], "energy_above_that_mixture_meV_per_atom": -10}, "measured": ["Measured at an unlisted temperature: a = 3.764 Å and c = 9.202 Å (Welzl and Schuster, Zeitschrift für Kristallographie 196, 179, 1991; COD 8104109). The relaxed volume is 2.3% smaller. In the measured cell, the relaxed fractional coordinates put every atom within 0.01 Å of its measured place.", "Measured: volume 13.04 Å³/atom (diffraction)."], "structure": {"cell": {"a": 3.733, "c": 9.143}, "sites": [["Li", "2a", 0, 0, 0], ["Ni", "4d", 0, 0.5, 0.25], ["P", "4e", 0, 0, 0.3817]], "relaxed_in": "r²SCAN", "before_relaxation": {"source": "a measured one from the Crystallography Open Database", "space_group": "I4/mmm", "cell": {"a": 3.764, "c": 9.202}, "sites": [["Li", "2a", 0, 0, 0], ["Ni", "4d", 0, 0.5, 0.25], ["P", "4e", 0, 0, 0.3828]]}}, "notes_on_the_results": {"notes": ["Through its 8 P, Li shares faces with 4 Li, edges with 4 Li and 8 Ni, and corners with 16 Ni. Through its 4 P, Ni shares edges with 4 Li and 4 Ni, and corners with 8 Li and 4 Ni (Ni–P–Ni 114°).", "The NiP₂ in the mixture lies 20 meV per atom below a measured form, which is in space group C2/c (COD 1526196).", "The relaxed crystal is itself among the listed phases, one from the Materials Project, and the Materials Project or the COD lists a sample in its space group.", "No lower state came from starting with parallel or opposed spins."]}, "run_times": {"relaxation_and_ground_state": ["r²SCAN single point, 11 runs: from 3 s (5 atoms, 147 k-points, spin-polarised) to 11 s (5 atoms, 512 k-points, spin-polarised, light settings) on 4 vCPUs, summing to 74 s.", "r²SCAN relaxation (5 atoms, 576 k-points, 6 steps): 6 s on 4 vCPUs (AMD EPYC 9R45).", "r²SCAN single point with band energies (5 atoms, 864 k-points, bands at 284 k-points): 18 s on 4 vCPUs (Intel Xeon Platinum 8259CL).", "Together these used 6.5 vCPU-minutes."]}}